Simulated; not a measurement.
{"film": "amorphous In–Ga oxide (In:Ga = 1:1)", "defect": "an oxygen vacancy", "method": "Plane-wave PAW DFT in VASP 6.6.1, with the potentials In_d, Ga_d_GW, Zn, O and H, at 450 eV, in a periodic amorphous cell of about 72 metal atoms, made self-consistent at the one k-point (¼, ¼, ¼). Each run begins with a rough one in PBEsol, which in a charged cell gives a BRMIX warning, as it starts from neutral atoms. Every run is a single point at a structure that r²SCAN relaxed in our DFT code, in a cell that a learned potential had quenched. A defect's structure is a minimum from a search about one site. It needn't be the lowest there, nor its charge the stable one. The cell has one defect for about 100 O, and a uniform background cancels any charge. Its O are matched to the perfect film's by the least movement, which also names any vacant site, and a distance from the defect is from the nearest of that site and its H. r²SCAN and LAK are meta-GGAs, and HSE06 is a screened hybrid. A shift is a core electron's binding energy, as XPS sees it, less its element's mean in the perfect cell. An initial-state shift has no hole, and is that of the depth of r²SCAN's 1s level, for the metals too. A shift with the hole comes from the cost in total energy of taking an electron from one atom's O 1s, In 3d, Ga 2p or Zn 2p shell and out of the cell, while the valence electrons relax, without spin, and the atoms and the other core electrons are held. That cost less the 1s level's depth is set against its mean over eight O, or two atoms of that metal, drawn at random from the perfect cell, and the difference is added to the initial-state shift. A defect's cell is aligned with the perfect one on the levels of the half of the atoms that lie furthest from the defect. The atoms described are any hydroxyl's O, the nearest metal to any H on metal and, where electrons are trapped, the nearby metal or pair of metals whose spheres gain most s electrons in r²SCAN. Beside an H, those must also match the metals that hold the electrons in our DFT code. If that leaves no O or no metal, the most changed one is added, which is that within 4 Å whose 1s level the defect moves most, up or down. In, Ga and Zn count as bonded to O within 2.65, 2.35 and 2.5 Å, and to H within 2.45, 2.2 and 2.25, and H to O within 1.3.", "film's_making": "The film is modelled by 8 cubic, periodic and stoichiometric cells of 180 atoms, with no surface and no hydrogen of their own. A learned potential cooled each from a melt, at 10 K/ps from 1,900 to 700 K, at no pressure. r²SCAN relaxed the cells to zero pressure, though a cube keeps a shear stress of about 1 GPa, and aged them: it put a vacancy (neutral, and +2) or a proton at each O, or a hydride beside each metal atom, relaxed, undid that and relaxed again, and kept any form that was over 0.04 eV lower with no O–O or metal–metal bond. A wider search can still find lower ones. A sputtered or ALD film isn't made so, and its structure may differ.", "known_errors": "An initial-state shift can have the wrong sign beside a defect: in our first 450 or so defects, r²SCAN's hole added 0.4 to 1.0 eV at a hydroxyl, and took 0.3 to 1.0 eV from a metal with trapped electrons, 0.2 ± 0.1 from a hydride's metal and 0.1 ± 0.2 from an O beside a vacancy. Beside a charged defect that was alone, with no free carriers, the shifts would be roughly 0.2 eV higher for each positive charge and lower for each negative one, which can be 100% of them, and that isn't added. The few drawn atoms leave the zero of the shifts with a hole unsure by about 0.04 eV, or 8% of a shift of 0.5 eV. In five defects' cells, a cutoff of 600 eV or four k-points moved r²SCAN's shifts by at most 0.01 eV, or 2% of their mean size. Between gases, such shifts were within about 5% of those of PySCF with all electrons, though each metal had only two or three gases. No larger cell was tried, and no second code has repeated a film.", "lab_check": "Against hydroxyls' measured O 1s shifts in eight crystalline hydroxides and oxyhydroxides, r²SCAN's were 14% (0.16 eV) off on average, mostly too small, which passes our bar of 25%. LAK's and HSE06's were 12% off. In amorphous InGaZnO₄, ZnGa₂O₄ and ZnAl₂O₄, seven separations of O 1s from a metal's line, less the same in that metal's own oxide, were 92% (0.23 eV) off in r²SCAN, which misses that bar, though the sources themselves scatter by 0.1 to 0.3 eV. The shifts of metal–metal bonds in GaSe and InSe had the right sign and were 33% too small, but are too few for a test. No shift at a vacancy or a hydride was checked.", "series": "XPS shifts: oxygen vacancies in amorphous In–Ga oxide (In:Ga = 1:1)", "cell": {"name": "cell 2, site 133", "atoms_with_no_defect": "In36 Ga36 O108", "side_Å": 13.21, "film's_density_g/cm³": 6.02}, "charge": "+2", "metals_about_the_vacant_site_in_the_perfect_film": "In3Ga", "atoms_within_4_Å_of_the_defect_or_described_below,_by_their_numbers_in_this_cell,_xyz_in_Å": "the vacant site: 0.00 0.00 0.00; O 136: 1.73 0.66 -0.99; In 2: -1.36 1.75 0.17; Ga 37: 0.47 0.13 -2.24; O 142: -1.06 1.12 -1.77; In 26: -1.10 -2.19 -0.44; O 138: 0.01 1.88 1.69; In 10: 1.94 1.35 1.03; O 163: -0.86 -1.81 1.72; O 144: 0.11 -1.64 -2.08; O 98: -2.76 -0.90 -1.03; O 134: 3.47 -0.19 0.78; O 164: 1.90 3.24 -0.07; O 99: 1.41 -0.15 3.49; O 172: 0.20 -3.78 0.11; Ga 50: 3.10 -2.10 0.58; O 120: 2.05 -2.51 1.98; Ga 63: -2.52 -1.55 2.43; Ga 48: -2.94 0.33 -2.44; O 104: -3.19 1.78 1.19; Ga 61: 3.65 0.29 -1.18", "about_this_form": ["A wider search in r²SCAN has since found a lower form at this site and charge.", "The perfect film here is a lower form of the cell, to which the search for this defect led, though the drawn atoms are the first form's."], "atoms": [{"line": "O 1s of atom 138", "is": "the most changed O within 4 Å", "neighbours_(and_how_many_O_each_metal_has)": "Ga at 1.89 Å (4 O), In at 2.05 Å (4 O), In at 2.10 Å (5 O)", "from_the_defect_Å": 2.53, "in_the_perfect_film": "Ga at 1.81 Å (4 O), In at 2.12 Å (5 O), In at 2.12 Å (6 O)", "moved_from_there_Å": 0.22, "initial-state_shift_in_r²SCAN_eV": 0.95, "of_which_the_change_from_the_perfect_film_eV": 1.04, "shift_with_the_hole_eV": {"r²SCAN": 0.92, "LAK": 0.95, "HSE06": 0.98}}, {"line": "In 3d of atom 2", "is": "the most changed metal within 4 Å", "neighbours": "O at 2.05, 2.06, 2.08 and 2.09 Å; nearest metal In at 3.29 Å", "from_the_defect_Å": 2.22, "in_the_perfect_film": "O at 2.09, 2.11, 2.12, 2.15 and 2.22 Å; nearest metal In at 3.18 Å", "moved_from_there_Å": 0.19, "initial-state_shift_in_r²SCAN_eV": 0.96, "of_which_the_change_from_the_perfect_film_eV": 0.71, "shift_with_the_hole_eV": {"r²SCAN": 0.88, "LAK": 0.88, "HSE06": 0.96}}], "other_atoms_within_4_Å": {"columns": "the atom (and its neighbours), its distance from the defect in Å, its initial-state shift in r²SCAN, and the change in that from the perfect film, in eV", "rows": ["O 136 (InGa2, was InGa3) 2.10 0.29 0.41", "Ga 37 (4 O, was 5 O) 2.29 0.17 0.28", "O 142 (InGa2, was In2Ga2) 2.35 0.68 0.54", "In 26 (5 O, was 6 O) 2.49 0.10 0.15", "In 10 (5 O, was 6 O) 2.58 0.61 0.45", "O 163 (In2Ga, was In3Ga) 2.64 -0.03 0.20", "O 144 (In2Ga) 2.65 0.06 0.49", "O 98 (InGa2) 3.08 -0.14 0.14", "O 134 (In2Ga2, was InGa2) 3.56 0.64 0.14", "O 164 (InGa2) 3.76 0.36 0.70", "O 99 (In2Ga) 3.77 -0.16 0.07", "O 172 (In2Ga) 3.79 -0.35 -0.09", "Ga 50 (4 O) 3.79 -0.09 0.10", "O 120 (In2Ga) 3.80 -0.44 0.14", "Ga 63 (4 O) 3.82 -0.14 0.01", "Ga 48 (5 O) 3.83 0.19 0.18", "O 104 (In3Ga) 3.84 1.04 0.19", "Ga 61 (5 O) 3.84 0.28 0.25"]}, "initial-state_shifts_in_r²SCAN_of_the_cell's_107_O": {"mean_change_from_the_perfect_film_of_the_12_within_4_Å_eV": 0.33, "greatest_eV": {"here": 1.09, "at_the_same_sites_in_the_perfect_film": 0.95}, "number_over_+0.8_eV": {"here": 5, "at_the_same_sites_in_the_perfect_film": 3}}, "rough_addition_to_the_shifts_beside_the_defect_if_it_were_alone,_with_no_background_or_free_carriers,_as_a_point_charge_in_the_film's_calculated_static_permittivity_eV": 0.39, "mean_seconds_for_one_hole_on_16_vCPUs,_with_the_last_two_starting_from_r²SCAN's_orbitals": {"the start in PBEsol": 457, "r²SCAN": 598, "LAK": 628, "HSE06": 3197}, "run_times": ["r²SCAN ground state, with core levels and field gradients, in VASP, 2 runs (179 to 180 atoms): 497 to 726 s each on 16 vCPUs (AMD EPYC, Intel Xeon).", "single points with a core hole in r²SCAN, then LAK, then HSE06, in VASP, 2 runs (179 atoms): 4,341 to 5,424 s each on 16 vCPUs (AMD EPYC, Intel Xeon).", "LAK ground state, with core levels and field gradients, in VASP (179 atoms): 1,206 s on 16 vCPUs (AMD EPYC).", "HSE06 ground state, with core levels and field gradients, in VASP (179 atoms): 4,810 s on 16 vCPUs (AMD EPYC)."]}